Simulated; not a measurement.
{"formula": "NaPbMnO4", "space_group": "Imma", "property": "band gap", "method": {"name": "HSE06, without phonons or spin–orbit coupling, but for the values that name the coupling", "program": "dft", "known_error": "In our tests on 44 magnetic insulators of 3d metals, HSE06 missed the measured gap, mostly an edge of absorption, by 0.7 eV on average, and was usually too wide."}, "notes": ["That is with the moments along c, and is only an estimate, since a magnet's band edges may be other states in the two methods.", "Coordinates of k are in the reciprocal axes of the conventional cell.", "The remaining notes are on the crystal's structure and ground state.", "r²SCAN+U can choose the wrong magnetic order, or give one to a crystal that really has none."], "structure": {"cell": {"a": 5.936, "b": 6.528, "c": 9.7}, "sites": [["Na", "4e", 0, 0.25, 0.6493], ["Pb", "4a", 0, 0, 0], ["Mn", "4c", 0.25, 0.25, 0.25], ["O", "8h", 0, 0.0533, 0.2325], ["O", "8i", 0.2366, 0.25, 0.0099]], "relaxed_in": "r²SCAN+U (U = 1.7 eV on Mn)", "starting_structure": "a calculated one from the Alexandria database"}, "values": {"band_gap_eV": 1.83, "gap_type": "indirect", "valence_top_at": "zone-boundary point k = (0.5, 0, 0.5)", "conduction_bottom_at": "Γ", "least_direct_gap_eV": 1.97, "least_direct_gap_at": "Γ", "band_gap_with_spin_orbit_eV": 1.85, "sizes_of_the_largest_moments_within_atomic_spheres_μB": {"Mn": 3.41}}, "ground_state": {"method": "r²SCAN+U", "program": "dft", "energy_above_hull_meV_per_atom": 102, "band_gap_eV": 0.83, "band_gap_with_spin_orbit_eV": 0.85, "magnetic_order": "antiferromagnetic"}, "notes_on_the_results": {"notes": ["The gap with spin–orbit coupling is HSE06's, plus the 0.02 eV that the coupling adds to the gap in r²SCAN+U on this structure."]}, "run_times": {"this_property": ["HSE06 single point with band energies (14 atoms, 48 k-points, bands at 2 k-points, spin-polarised): 60 s on 16 vCPUs (Intel Xeon)."]}}